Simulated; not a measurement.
{"film": "CoAl", "face": "CoAl(110)", "precursor": "Co(Me-amd)2", "co_reactants": ["AlCl3", "H2"], "abbreviations": {"HMe-amd": "N,N'-dimethylacetamidine, C4H10N2", "Me-amd": "N,N'-dimethylacetamidinate, C4H9N2"}, "about": "A calculated cycle of thermal atomic layer deposition (ALD), in growth on one face of the film itself, so it says nothing of nucleation on another material. Its values are calculated, and use a measurement only where they say so. The precursor and the process may never have been tried, and volatility wasn't calculated. * marks an adsorbed species, (g) a gas and (s) a solid. Formulas show which atoms are joined, and no multiple bonds.", "caveat": "In rev-vdW-DF2's tests of this slab with Cl, CO and an adatom, a finer k-mesh than the energies' moved an energy of adsorption by up to 0.02 eV (0.8%), a wider cell (where the site was the same) by 0.006 eV (0.3%), and more held layers by 0.04 eV (1.9%), where the percentages are of those energies' mean size. The clean slab has no moment in rev-vdW-DF2, but r²SCAN+rVV10 has a magnetic state that is 41 meV an atom lower, which isn't used.", "series": ["Thermal ALD on CoAl(110) with AlCl3 and then H2, in which the metal's precursor changes", "Thermal ALD on CoAl(110) from Co(Me-amd)2, in which the co-reactant changes", "Thermal ALD from Co(Me-amd)2 and AlCl3 and then H2, in which the film or its face changes"], "conditions": "Co(Me-amd)2 at 10 Pa for 2 s, then AlCl3 at 100 Pa for 10 s, then H2 at 100 Pa for 10 s, each followed by 5 s in vacuum. Single AlCl3 units are in equilibrium with larger molecules, which are taken to land as such units with no barrier.", "method": {"slab": "The slab was cut from the crystal at rev-vdW-DF2's lattice (a = 2.839 Å), and is 6.2 Å thick, with its lowest 50% of atoms held and Al and Co outermost. It's the face that NiAl and RhAl have lowest in rev-vdW-DF2, and its surface energy is 5% above that of CoAl's own lowest, (210), at the middle of the film's range of chemical potentials.", "dft": "Plane-wave PAW DFT in our DFT code. Each adsorbed fragment and each step was calculated alone on a slab about 11 to 14 Å wide. Learned potentials proposed poses and paths, and rev-vdW-DF2 gave the structures and the adsorbates' harmonic vibrations. r²SCAN+rVV10, optB88-vdW and RPBE are single points on those. optB88-vdW is close kin to rev-vdW-DF2, so their agreement shows little. RPBE has no dispersion, and can leave a molecule unbound on those structures, which acts as a false barrier to its landing, so its kinetics means little for bulky precursors. r²SCAN+rVV10 would make this slab a magnet, so for states with a moment it ran without spin, and rev-vdW-DF2's change with spin was added. ", "network": "The steps were listed by rule: the loss of each ligand, the scissions of small fragments, chosen transfers of H and of ligands, and the ways to volatile products. A step outside that list may be faster. A metal complex or silane that any of our cycles doses is taken only in the pose in which it lands, even where a step makes it on the face. Some have a form that is lower by 0.2 to about 2 eV, so such a step can be far too slow. A larger ligand breaks down only by the one or two routes that a rough search with the learned potential PET-MAD found easiest, and takes H in one order. That choice matters: for one Ru precursor, adding other cycles' carbon fragments cut the growth 7 to 600 times, and the precursor's own deposition thousands of times. The co-reactant by itself runs on all this cycle's steps, which depend on the precursor's ligands, so its own deposit, and whether growth counts as self-limited, can differ greatly between cycles on one face.", "rates": "Harmonic transition-state theory, on the adsorbates' own modes less a saddle's lowest, with those under 50 cm⁻¹ raised to that, and ideal gases with their full entropy. There's no tunnelling, and equivalent paths count once. Diffusion and a molecule's landing in its adsorbed state are assumed to have no barrier. An atom joins or leaves a solid, with no barrier, as a bare adatom. On a flat face a lone one usually lies well above the solid, so the last ligand may leave more easily at a real step or island. A metal atom can also do so with one of the face's O, as at a kink, and in a further run with one halogen. Either can give etching, which may or may not be real. Where DFT's layers of a compound film's own elements, or of Al or Zn, gather into islands, atoms also pass straight between those and the solids, which can speed etching as well as growth, though a step's values are a lone adatom's. Other atoms first have to leave theirs.", "simulation": "Our own mean-field rate equations, with 15 sites a nm² and nothing fitted to measurements, ran from the clean face for up to 100 cycles. Residues can go on building up for thousands, so even a growth that isn't marked as still changing may later fall, or stop. By-products never return, one with a metal, Si or B but no C or H leaves no faster than its vapour pressure in that functional allows (where it isn't also a reactant, and the calculated solids and 100 Pa of O2 can make it up; RPBE's is often many powers of ten above the others', and can give false etching), and the face keeps its structure. In a cycle, residues stay on top and block the face, and a solid that their chemical potentials favour is only noted. The precursor was also run by itself, on the steps that all its cycles on this face share, and once more with its metal's carbides, nitrides, oxides and phosphides free to grow and one atomic layer of the film within reach. Any carbon of its own can also become graphite, with no barrier, in a third such run, and in no other. In those three its own O, and its N except on a nitride, are crowded as its other fragments are. No other solid has a surface of its own, so the model can miss the growth of an oxide that ends a real window. The cycles ended sooner only where they repeated exactly, or were very slow to integrate. Any others are marked as still changing if their deposit varied by over 5% plus 0.005 atoms a nm² in the last 30, unless they swing. A swing's mean can depend on the time steps. The metal and each calculated compound of the film's two elements can grow, with no barrier to nucleation or to mixing, though a bare metal atom reaches a compound only through its pure solid, and one atomic layer of the earlier film can react in each cycle, or in the whole of a reactant's run by itself. Many windows rest on that depth. Bare foreign adatoms that are under 1e-20 a site name no solid, unless the face also holds islands of them, or bare carbon chains.", "crowding": "A fragment's binding weakens as in DFT's layers of it, or of one with the same two or more atoms other than H, and steeply beyond the densest, which a small cell can make too sharp for a large ligand. Any other, and NH3, is raised by the layer's spreading pressure times its van der Waals footprint, and if it's volatile by at most its binding. Any attraction in DFT's layers is left out, unless single atoms gather into islands. A gas with a calculated vapour pressure counts as volatile above 1e-4 Pa, a sharp switch that can itself start or stop the growth. Only this cycle's own layers lend their curves, so another cycle on this face may crowd the same fragment differently. A molecule that may lie on top of the layer takes almost no room, so one that evaporates slowly can pile up past a layer. A metal complex's saddle is raised as its reactants are, and any other by the mean of its two sides. There are no hydrogen bonds between unlike species, so NH3 and H2O are hindered too much. In 5678 of our rev-vdW-DF2 calculations of a fragment or a saddle in a layer of another, made after this rule was chosen, the mean rise was 0.52 eV, and 0.80 eV by this rule, whose mean error was 0.50 eV (77% of the rises' mean size). 40% of those layers were of O, CO, Cl or F, and 75% on pure metals. A full layer can jam, since a step's products need their whole size in it, which can give a false lack of growth. Growth can be very sensitive to those sizes: making one residue 7% smaller cut one cycle's a hundredfold, and giving fragments that differ only in H their own sizes, in place of one, moved some onsets by over 200 K, in several functionals alike. The model also assumes that H crowds only H, that bare metal atoms crowd only each other, that a co-reactant's own O, N, halogen, Si, B, Al or Zn species crowd only each other (but for O beside a halide or oxide precursor), and that all the rest crowd each other. In DFT's layers those groups do crowd each other. The assumption stands in for a real layer's defects and for reactions on top of it, so the groups' amounts can add up to more than a real face holds. One further run has a single group. Where a layer was calculated in two cells, and its lone fragment binds more strongly in the wider one than in the narrower, that gain is left out, as is any smaller repulsion."}, "checks_against_measurements": ["This model missed our pass mark against published processes (70% of each outcome right, and temperatures within 50 K, better than guessing their median and 75% in order). So did an earlier version, whose cases guided its changes. It ran at its own doses, on flat faces, and is fitted to no case, but wasn't built blind to any. Growth counted, self-limited or not, at any temperature that the paper tried, unless one foreign solid stayed favoured. The figures are rev-vdW-DF2's. Its new cases are too few for a pass. Of 6 processes that grew the metal, it grew it in 3, but all of those are just old cases with one more dose. In 6 that grew an oxide or a nitride, it grew no metal, but nothing else either. For 7 precursors, its temperatures of decomposition were a mean 219 K from the published ones (42% of the absolute temperature; +162 K with its sign), or 120 K (23%; +40 K) if their carbon can become graphite, against 85 K for guessing their median. Many of the published ones are only upper bounds, and one is disputed. On the old cases, which are no test of the changes, it grew the metal in 19 of the 24 that did (RPBE in 4, and rev-vdW-DF2 in 2 if every adsorbate crowds every other), and wrongly in 3 of the 11 that didn't. It was off by 78 K (16%; +58 K) in 18 lowest reported temperatures of growth, against 47 K for guessing, and by 267 K (50%; +255 K) in 8 of decomposition, or 126 K (24%; +37 K) with graphite, against 86 K. Temperatures outside 50 to 650 °C count as those ends, and without graphite 9 of the 15 precursors didn't decompose below 650 °C. Most of the processes that grew the metal burn the ligands of Ru, Rh or Ir, and none confirms the model's growth from a chloride, or of a silicide or an aluminide.", "Against the tabulated enthalpies of 26 whole reactions of 12 precursors (halides, carbonyls and RuO₄), for each molecule of precursor, the mean absolute error was 1.57 eV (47% of the mean size) in rev-vdW-DF2, 1.59 (47%) in r²SCAN+rVV10, 1.94 (57%) in optB88-vdW and 1.76 (52%) in RPBE. Every one was too far uphill in every method, so the methods' spread doesn't show this error. VASP repeated three of them in all but RPBE, and was a further 0.05 to 0.36 eV uphill (2% to 13% of the error). In rev-vdW-DF2, 93 differences between them of over 0.3 eV (5.1 on average) were 15% off, and 95% had the right sign. So rev-vdW-DF2 missed our pass mark (0.5 eV and 15%). For 3 that burn two precursors' ligands, the mean absolute error was 5.53 eV (8.9% of the mean size) in rev-vdW-DF2, 4.46 (7.1%) in r²SCAN+rVV10, 5.67 (9.1%) in optB88-vdW and 4.88 (7.8%) in RPBE. So rev-vdW-DF2 missed our pass mark (the same).", "Against 15 barriers of small molecules on Ru, Rh, Ir and NiAl, derived from measurements (three are those of functionals that match molecular beams, one of them RPBE), the mean absolute error was 0.41 eV (46% of the mean size) in rev-vdW-DF2, 0.50 (55%) in r²SCAN+rVV10, 0.35 (39%) in optB88-vdW and 0.16 (18%) in RPBE. On average rev-vdW-DF2 put the 7 from the gas 0.56 eV (77%) too low, the 5 splittings on the surface 0.29 eV (31%) too low and the 3 recombinations 0.28 eV (22%) too high. In rev-vdW-DF2, 29 differences between them of over 0.2 eV (0.87 on average) were 58% off, and 86% had the right sign. So rev-vdW-DF2 missed our pass mark (0.2 eV and 25%, with differences under 50% off and 85% right in sign). RPBE met it. Trends between faces are barely tested. No measured case had a halogen, a precursor or a large ligand, or was on Mo or a silicide.", "Against 9 binding energies of H, O and small molecules on Ru, Rh and Ir, derived from measurements, the mean absolute error was 0.33 eV (29% of the mean size) in rev-vdW-DF2, 0.49 (43%) in r²SCAN+rVV10, 0.33 (29%) in optB88-vdW and 0.29 (25%) in RPBE. In rev-vdW-DF2, all of them were too strong. RPBE's error is mostly that of NH₃ and two alkanes, which it binds too weakly or not at all. In rev-vdW-DF2, 7 differences between them of over 0.2 eV (0.61 on average) were 25% off, and 100% had the right sign. So rev-vdW-DF2 missed our pass mark (0.2 eV and 25%, with differences under 50% off and 85% right in sign). Trends between faces are barely tested. No measured case had a halogen, a precursor or a large ligand, or was on Mo or a compound."], "this_network": {"fragments": 70, "steps": {"with a saddle": 100, "with no saddle on their lowest proposed path": 2, "with an estimated top": 3, "dropped, since a fragment of theirs falls apart by itself": 1}, "layers": 16}, "how_steps_are_given": "Each functional's list is the reaction energy and the barrier (electronic, in eV), and log10 of the rate constant per second at 200, 300 and 400 °C. All are for the bare face, and count from reactants that lie apart, so crowding changes them. A rate is the constant times each reactant's coverage, and a landing's is for one site at its dose's pressure. The bonds and the prefactor are rev-vdW-DF2's, and the prefactor goes with the electronic barrier at 300 °C. The lists of fastest steps rank only scissions, chosen transfers and desorption, and not additions or most other reverse steps, which may be faster.", "cycle": {"simulation": "rev-vdW-DF2's at 275 °C", "outcome": "self-limited growth, off the film's composition, with solid C favoured", "its last cycle's balance for each Co atom, to two figures, without traces but with side reactions, which an endless supply of gas can make huge": "Co(Me-amd)2(g) → Co(s) + 0.079 AlCl3(g) + 2 CH3CN(g) + 0.18 C2H4(g) + 2 HCN(g) + 1.4 H2(g) + 1.6 CH4(g)", "route": "One closed route along that cycle's net flows, for one unit of Co. Others run beside it, so its net reaction needn't be the balance. On balance this route takes up no AlCl3 and H2.", "net": {"reaction": "Co(Me-amd)2(g) → Co(s) + 2 CH3CN(g) + 2 HCN(g) + H2(g) + 2 CH4(g)", "electronic energy, and free energy at 200, 300 and 400 °C with each gas at 1 bar, in eV": {"rev-vdW-DF2": [2.59, -2.12, -2.97, -3.8], "r²SCAN+rVV10": [3.0, -1.71, -2.56, -3.39], "optB88-vdW": [2.43, -3.13, -3.97], "RPBE": [1.13, -3.58, -4.42, -5.26]}, "by_other_methods": {"about": "Enthalpy at 298 K, partly from measurement. The gases and the solid's free atoms are in each method, in Gaussians, with rev-vdW-DF2's vibrations. The atoms condense by their elements' measured enthalpies of sublimation (CRC Handbook, 2000), and a compound forms from its elements in rev-vdW-DF2. It has no spin–orbit coupling, whose lowering of a heavy atom would put deposition further downhill. No rate or simulation uses it. Against the tabulated enthalpies of 12 reductions of gaseous halides and oxides by H₂, the mean absolute error was 0.46 eV (20% of the mean size) in ωB97M-V, 0.55 (23%) in ωB97M(2) and 0.35 (15%) in CCSD(T). So ωB97M-V missed our pass mark (0.5 eV and 15%). On the 26 reactions by which the slabs' methods were checked, the mean absolute error was 0.72 eV (21% of the mean size) in ωB97M-V, 0.85 (25%) in ωB97M(2) and 0.32 (9.4%) in CCSD(T). On the 3 that burn ligands, the mean absolute error was 1.68 eV (2.7% of the mean size) in ωB97M-V, 1.68 (2.7%) in ωB97M(2) and 0.32 (2.1%) in CCSD(T) (on the 1 that gave a value). No scored case had Rh or Ir. The double hybrid ωB97M(2) can break down on Ni and Co complexes: it gives 4.0 eV for Ni(CO)4 → Ni + 4 CO, over twice CCSD(T)'s 1.9. No scored case had Co.", "enthalpy_at_25_°C_eV": {"ωB97M-V": 1.46, "ωB97M(2)": 1.37}}}, "doses": [{"dose": "Co(Me-amd)2", "sum": "Co(Me-amd)2(g) → Co(s) + 2 CH3CN(g) + 2 HCN(g) + 5 H2(g) + C2*", "steps": [{"step": "Co(Me-amd)2(g) → Co(Me-amd)2*", "rev-vdW-DF2": [-3.69, 0.0, 3.7, 3.7, 3.7], "r²SCAN+rVV10": [-3.92, 0.0, 3.7, 3.7, 3.7], "optB88-vdW": [-3.6, 0.0, 3.7, 3.7, 3.7], "RPBE": [-0.7, 0.0, -0.9, -2.0, -2.7]}, {"step": "Co(Me-amd)2* → Co(Me-amd)* + Me-amd*", "note": "Its top is the highest of several saddles.", "rev-vdW-DF2": [-0.09, 0.42, 8.3, 9.1, 9.6], "r²SCAN+rVV10": [0.03, 0.54, 7.0, 8.0, 8.7], "optB88-vdW": [-0.13, 0.43, 8.2, 9.0, 9.5], "RPBE": [0.21, 10.6, 11.0, 11.2], "bonds_at_the_saddle": "Co–N 2.01 Å", "log10_prefactor": 12.8}, {"step": "Co(Me-amd)* → Co(CH3NC(CH3)NCH2)* + H*", "rev-vdW-DF2": [-0.75, 0.31, 10.8, 11.2, 11.5], "r²SCAN+rVV10": [-0.9, 0.25, 11.5, 11.8, 12.0], "optB88-vdW": [-0.58, 0.39, 9.9, 10.5, 10.9], "RPBE": [0.39, 10.0, 10.5, 10.9], "bonds_at_the_saddle": "C–H 1.45 Å", "log10_prefactor": 13.9}, {"step": "Co(CH3NC(CH3)NCH2)* → Co* + CH3NC(CH3)NCH2*", "rev-vdW-DF2": [0.04, 0.72, 4.8, 6.1, 7.1], "r²SCAN+rVV10": [0.3, 1.5, 3.4, 4.8], "optB88-vdW": [0.0, 0.62, 5.8, 7.0, 7.9], "RPBE": [0.91, 2.6, 4.4, 5.7], "bonds_at_the_saddle": "Co–N 2.98 Å", "log10_prefactor": 12.4}, {"step": "Me-amd* → CH3NC(CH3)NCH2* + H*", "rev-vdW-DF2": [-0.44, 0.37, 9.0, 9.5, 9.8], "r²SCAN+rVV10": [-0.49, 0.33, 9.5, 9.9, 10.1], "optB88-vdW": [0.48, 7.9, 8.6, 9.0], "RPBE": [0.06, 0.78, 4.7, 5.9, 6.8], "bonds_at_the_saddle": "C–H 1.47 Å", "log10_prefactor": 12.8}, {"step": "CH3NC(CH3)NCH2* → CH3NC(CH3)NCH* + H*", "times": "2", "rev-vdW-DF2": [-0.37, 0.24, 13.0, 13.1, 13.1], "r²SCAN+rVV10": [-0.44, 0.19, 13.0, 13.1, 13.1], "optB88-vdW": [12.6, 13.0, 13.1], "RPBE": [-0.67, 0.0, 13.0, 13.1, 13.1], "bonds_at_the_saddle": "C–H 1.55 Å", "log10_prefactor": 15.2}, {"step": "CH3NC(CH3)NCH* → CH2NC(CH3)NCH* + H*", "times": "2", "rev-vdW-DF2": [-0.18, 0.72, 5.8, 6.9, 7.7], "r²SCAN+rVV10": [0.6, 7.1, 8.0, 8.6], "optB88-vdW": [-0.03, 0.88, 4.2, 5.5, 6.5], "RPBE": [0.22, 1.09, 1.9, 3.7, 4.9], "bonds_at_the_saddle": "C–H 1.52 Å", "log10_prefactor": 13.3}, {"step": "CH2NC(CH3)NCH* → CHNC(CH3)NCH* + H*", "times": "2", "rev-vdW-DF2": [-0.34, 11.4, 11.7, 12.0], "r²SCAN+rVV10": [-0.43, 0.22, 12.2, 12.4, 12.5], "optB88-vdW": [-0.22, 0.41, 10.1, 10.6, 11.0], "RPBE": [-0.27, 0.36, 10.6, 11.1, 11.4], "bonds_at_the_saddle": "C–H 1.61 Å", "log10_prefactor": 14.2}, {"step": "CHNC(CH3)NCH* → CHNC(CH3)NC* + H*", "times": "2", "rev-vdW-DF2": [-0.46, 0.33, 10.8, 11.2, 11.5], "r²SCAN+rVV10": [-0.47, 0.39, 10.1, 10.6, 11.0], "optB88-vdW": [-0.45, 0.33, 10.8, 11.2, 11.5], "RPBE": [-0.74, 0.18, 12.3, 12.5, 12.6], "bonds_at_the_saddle": "C–H 1.50 Å", "log10_prefactor": 14.1}, {"step": "CHNC(CH3)NC* → CH3C(N)NC* + CH*", "times": "2", "rev-vdW-DF2": [-0.6, 0.96, 2.9, 4.6, 5.8], "r²SCAN+rVV10": [-0.65, 2.3, 4.1, 5.4], "optB88-vdW": [-0.59, 0.95, 3.1, 4.7, 5.9], "RPBE": [-0.55, 1.14, 1.0, 3.0, 4.4], "bonds_at_the_saddle": "N–C 1.95 Å", "log10_prefactor": 13.1}, {"step": "CH3C(N)NC* → CH3CN* + CN*", "times": "2", "rev-vdW-DF2": [-0.36, 0.85, 4.0, 5.6, 6.7], "r²SCAN+rVV10": [0.77, 4.9, 6.3, 7.3], "optB88-vdW": [-0.38, 0.78, 4.7, 6.2, 7.2], "RPBE": [-0.17, 1.03, 2.1, 4.0, 5.3], "bonds_at_the_saddle": "N–C 1.92 Å", "log10_prefactor": 13.0}, {"step": "CH3CN* → CH3CN(g)", "times": "2", "rev-vdW-DF2": [2.17, 2.17, -5.2, -1.4, 1.4], "r²SCAN+rVV10": [2.52, 2.52, -9.0, -4.4, -1.3], "optB88-vdW": [2.06, 2.06, -4.2, -0.5, 2.1], "RPBE": [1.17, 1.17, 5.4, 7.4, 8.8], "log10_prefactor": 17.7}, {"step": "CH* → C* + H*", "times": "2", "rev-vdW-DF2": [-0.14, 0.9, 4.3, 5.9, 6.9], "r²SCAN+rVV10": [-0.25, 0.85, 4.9, 6.3, 7.3], "optB88-vdW": [-0.1, 0.95, 3.8, 5.4, 6.6], "RPBE": [0.11, 1.14, 1.8, 3.8, 5.2], "bonds_at_the_saddle": "C–H 1.53 Å", "log10_prefactor": 13.8}, {"step": "CN* + H* → HCN*", "times": "2", "rev-vdW-DF2": [0.03, 1.0, 2.5, 4.3, 5.7], "r²SCAN+rVV10": [0.03, 1.07, 1.7, 3.7, 5.1], "optB88-vdW": [0.02, 1.03, 2.2, 4.1, 5.4], "RPBE": [0.11, 0.99, 2.5, 4.4, 5.7], "bonds_at_the_saddle": "C–H 1.41 Å", "log10_prefactor": 13.1}, {"step": "HCN* → HCN(g)", "times": "2", "rev-vdW-DF2": [2.29, 2.29, -6.8, -2.6, 0.3], "r²SCAN+rVV10": [2.67, 2.67, -10.8, -5.9, -2.5], "optB88-vdW": [2.17, 2.17, -5.5, -1.6, 1.2], "RPBE": [1.47, 1.47, 1.9, 4.6, 6.4], "log10_prefactor": 17.5}, {"step": "2 C* → C2*", "rev-vdW-DF2": [0.5, 1.68, -4.3, -1.2, 1.0], "r²SCAN+rVV10": [0.77, 1.94, -7.0, -3.5, -1.0], "optB88-vdW": [0.38, 1.67, -4.2, -1.1, 1.1], "RPBE": [0.2, 1.73, -4.9, -1.7, 0.6], "bonds_at_the_saddle": "C–C 2.00 Å", "log10_prefactor": 13.6}, {"step": "2 H* → H2*, with no saddle by assumption", "times": "5", "note": "Many starts of H2* fell apart as they relaxed on the learned potential PET-MAD, so the simulation lets it split and rejoin with no saddle, beside any path that has one. DFT didn't test that.", "reaction_energy_eV": {"rev-vdW-DF2": 1.43, "r²SCAN+rVV10": 1.67, "optB88-vdW": 1.3, "RPBE": 1.2}}, {"step": "H2* → H2(g)", "times": "5", "rev-vdW-DF2": [0.04, 0.04, 11.6, 11.5, 11.4], "r²SCAN+rVV10": [0.04, 0.04, 11.7, 11.6, 11.5], "optB88-vdW": [0.05, 0.05, 11.5, 11.4, 11.3], "RPBE": [0.0, 0.0, 12.1, 11.9, 11.8], "log10_prefactor": 11.9}, {"step": "Co* → Co(s)", "note": "r²SCAN+rVV10's energy is left out, since the adatom's borrowed change with spin wouldn't cancel against the solid's own. That functional's simulation still uses it.", "reaction_energy_eV": {"rev-vdW-DF2": -0.96, "optB88-vdW": -0.91, "RPBE": -0.7}}]}, {"dose": "H2", "sum": "4 H2(g) + C2* → 2 CH4(g)", "steps": [{"step": "H2(g) → H2*", "times": "4", "rev-vdW-DF2": [-0.04, 0.0, 5.8, 5.7, 5.7], "r²SCAN+rVV10": [-0.04, 0.0, 5.8, 5.7, 5.7], "optB88-vdW": [-0.05, 0.0, 5.8, 5.7, 5.7], "RPBE": [0.0, 0.0, 5.8, 5.7, 5.7]}, {"step": "H2* → 2 H*, with no saddle by assumption", "times": "4", "note": "Many starts of H2* fell apart as they relaxed on the learned potential PET-MAD, so the simulation lets it split and rejoin with no saddle, beside any path that has one. DFT didn't test that.", "reaction_energy_eV": {"rev-vdW-DF2": -1.43, "r²SCAN+rVV10": -1.67, "optB88-vdW": -1.3, "RPBE": -1.2}}, {"step": "C2* + H* → CHC*", "rev-vdW-DF2": [2.3, 4.2, 5.5], "r²SCAN+rVV10": [-0.32, 2.3, 4.2, 5.5], "optB88-vdW": [-0.27, 1.06, 1.8, 3.8, 5.2], "RPBE": [0.99, 2.5, 4.4, 5.7], "bonds_at_the_saddle": "C–H 1.62 Å", "log10_prefactor": 13.1}, {"step": "CHC* + H* → C2H2*", "rev-vdW-DF2": [-0.25, 0.92, 3.8, 5.5, 6.8], "r²SCAN+rVV10": [-0.3, 0.96, 3.4, 5.2, 6.5], "optB88-vdW": [-0.25, 0.95, 3.4, 5.2, 6.5], "RPBE": [-0.32, 0.85, 4.5, 6.1, 7.3], "bonds_at_the_saddle": "C–H 1.58 Å", "log10_prefactor": 13.6}, {"step": "C2H2* → 2 CH*", "rev-vdW-DF2": [0.31, 1.62, -3.6, -0.7, 1.4], "r²SCAN+rVV10": [0.37, 1.71, -4.6, -1.5, 0.7], "optB88-vdW": [0.34, 1.58, -3.2, -0.4, 1.7], "RPBE": [0.26, 1.63, -3.7, -0.8, 1.3], "bonds_at_the_saddle": "C–C 2.11 Å", "log10_prefactor": 13.6}, {"step": "CH* + H* → CH2*", "times": "2", "rev-vdW-DF2": [0.65, 0.69, 5.7, 7.0, 8.0], "r²SCAN+rVV10": [0.65, 0.7, 5.6, 6.9, 7.9], "optB88-vdW": [0.65, 0.71, 5.5, 6.9, 7.9], "RPBE": [0.62, 0.68, 5.8, 7.1, 8.1], "bonds_at_the_saddle": "C–H 1.50 Å", "log10_prefactor": 13.1}, {"step": "CH2* + H* → CH3*", "times": "2", "rev-vdW-DF2": [0.11, 0.5, 6.8, 7.8, 8.6], "r²SCAN+rVV10": [0.19, 0.62, 5.5, 6.8, 7.7], "optB88-vdW": [0.01, 0.44, 7.4, 8.3, 9.0], "RPBE": [0.02, 0.45, 7.3, 8.2, 8.9], "bonds_at_the_saddle": "C–H 1.72 Å", "log10_prefactor": 12.2}, {"step": "CH3* + H* → CH4*", "times": "2", "rev-vdW-DF2": [0.46, 1.06, 2.0, 4.1, 5.6], "r²SCAN+rVV10": [0.7, 1.21, 0.3, 2.7, 4.4], "optB88-vdW": [0.29, 1.0, 2.6, 4.6, 6.0], "RPBE": [-0.03, 0.9, 3.7, 5.5, 6.7], "bonds_at_the_saddle": "C–H 1.51 Å", "log10_prefactor": 13.4}, {"step": "CH4* → CH4(g)", "times": "2", "rev-vdW-DF2": [0.12, 0.12, 11.6, 11.6, 11.6], "r²SCAN+rVV10": [0.13, 0.13, 11.5, 11.5, 11.5], "optB88-vdW": [0.15, 0.15, 11.2, 11.3, 11.3], "RPBE": [-0.05, 0.0, 13.0, 13.1, 12.8], "log10_prefactor": 12.6}]}]}, "competing_reactions": {"fastest_steps_of_each_reactant_and_ligand": {"Co(Me-amd)2*": [{"step": "Co(Me-amd)2* → Co(Me-amd)* + Me-amd*", "values": "as above"}, {"step": "Co(Me-amd)2* → Co(CH3NC(CH3)NCH2)(Me-amd)* + H*", "rev-vdW-DF2": [-0.3, 0.55, 8.0, 8.8, 9.3], "r²SCAN+rVV10": [0.59, 7.6, 8.5, 9.1], "optB88-vdW": [-0.21, 6.9, 7.9, 8.6], "RPBE": [-0.6, 0.64, 7.0, 8.0, 8.7], "bonds_at_the_saddle": "C–H 1.48 Å", "log10_prefactor": 13.7}, {"step": "Co(Me-amd)2* + H* → Co(Me-amd)* + HMe-amd*", "note": "Its top is the highest of several saddles.", "rev-vdW-DF2": [0.52, 2.0, -10.1, -6.2, -3.4], "r²SCAN+rVV10": [-13.1, -8.6, -5.5], "optB88-vdW": [0.49, 1.92, -9.3, -5.5, -2.9], "RPBE": [0.13, 1.56, -5.5, -2.3, -0.2], "bonds_at_the_saddle": "Co–N 3.47 Å, N–H 1.03 Å", "log10_prefactor": 11.4}, {"step": "Co(Me-amd)2* → Co(Me-amd)2(g)", "rev-vdW-DF2": [3.69, 3.69, -14.2, -7.5, -2.8], "r²SCAN+rVV10": [3.92, 3.92, -16.6, -9.5, -4.6], "optB88-vdW": [3.6, 3.6, -13.3, -6.7, -2.2], "RPBE": [0.7, 0.7, 13.0, 13.1, 13.1], "log10_prefactor": 24.9}], "AlCl3*": [{"step": "AlCl3* → AlCl2* + Cl*, with no saddle by assumption", "note": "Many starts of AlCl3* fell apart as they relaxed on the learned potential PET-MAD, so the simulation lets it split and rejoin with no saddle, beside any path that has one. DFT didn't test that.", "reaction_energy_eV": {"rev-vdW-DF2": -0.4, "r²SCAN+rVV10": -0.63, "optB88-vdW": -0.3, "RPBE": -0.29}}, {"step": "AlCl3* → AlCl2* + Cl*", "note": "Its top is the highest of several saddles.", "rev-vdW-DF2": [-0.4, 8.6, 9.3, 9.8], "r²SCAN+rVV10": [-0.63, 0.2, 10.2, 10.6, 10.9], "optB88-vdW": [-0.3, 0.43, 7.8, 8.6, 9.1], "RPBE": [-0.29, 0.48, 7.2, 8.1, 8.8], "bonds_at_the_saddle": "Al–Cl 2.51 Å", "log10_prefactor": 12.4}, {"step": "AlCl3* → AlCl3(g)", "rev-vdW-DF2": [1.95, 1.95, -3.9, -0.4, 2.0], "r²SCAN+rVV10": [2.07, 2.07, -5.1, -1.5, 1.1], "optB88-vdW": [1.96, 1.96, -4.0, -0.5, 1.9], "RPBE": [0.97, 0.97, 6.6, 8.2, 9.3], "log10_prefactor": 16.7}], "H2*": [{"step": "H2* → H2(g)", "values": "as above"}, {"step": "H2* → 2 H*", "rev-vdW-DF2": [-1.43, 0.07, 10.5, 10.5, 10.6], "r²SCAN+rVV10": [-1.67, 0.01, 11.1, 11.1, 11.1], "optB88-vdW": [-1.3, 0.08, 10.3, 10.4, 10.5], "RPBE": [-1.2, 0.15, 9.6, 9.8, 10.0], "bonds_at_the_saddle": "H–H 0.76 Å", "log10_prefactor": 11.1}], "Me-amd*": [{"step": "Me-amd* → CH3NC(CH3)NCH2* + H*", "values": "as above"}]}, "the_precursor_alone": {"about": "One dose and purge of the precursor on the clean face at 400 °C, in rev-vdW-DF2's simulation.", "gases_given_off_less_taken_up_per_nm2": {"H2(g)": 22, "HCN(g)": 8.9, "CH3CN(g)": 8.9, "Co(Me-amd)2(g)": -4.7, "C2H2(g)": 0.012}, "left_on_each_nm2": {"C2*": 4.4, "Al(Me-amd)*": 0.44, "Co*": 0.3}, "one_of_its_routes": "Co(Me-amd)2(g) → Co(s) + 2 CH3CN(g) + 2 HCN(g) + 5 H2(g) + C2*", "steps": [{"step": "Co(Me-amd)2(g) → Co(Me-amd)2*", "values": "as above"}, {"step": "Co(Me-amd)2* → Co(Me-amd)* + Me-amd*", "values": "as above"}, {"step": "Co(Me-amd)* → Co(CH3NC(CH3)NCH2)* + H*", "values": "as above"}, {"step": "Co(CH3NC(CH3)NCH2)* → Co* + CH3NC(CH3)NCH2*", "values": "as above"}, {"step": "Me-amd* → CH3NC(CH3)NCH2* + H*", "values": "as above"}, {"step": "CH3NC(CH3)NCH2* → CH3NC(CH3)NCH* + H*", "times": "2", "values": "as above"}, {"step": "CH3NC(CH3)NCH* → CH2NC(CH3)NCH* + H*", "times": "2", "values": "as above"}, {"step": "CH2NC(CH3)NCH* → CHNC(CH3)NCH* + H*", "times": "2", "values": "as above"}, {"step": "CHNC(CH3)NCH* → CHNC(CH3)NC* + H*", "times": "2", "values": "as above"}, {"step": "CHNC(CH3)NC* → CH3C(N)NC* + CH*", "times": "2", "values": "as above"}, {"step": "CH3C(N)NC* → CH3CN* + CN*", "times": "2", "values": "as above"}, {"step": "CH3CN* → CH3CN(g)", "times": "2", "values": "as above"}, {"step": "CH* → C* + H*", "times": "2", "values": "as above"}, {"step": "CN* + H* → HCN*", "times": "2", "values": "as above"}, {"step": "HCN* → HCN(g)", "times": "2", "values": "as above"}, {"step": "2 C* → C2*", "values": "as above"}, {"step": "2 H* → H2*, with no saddle by assumption", "times": "5", "values": "as above"}, {"step": "H2* → H2(g)", "times": "5", "values": "as above"}, {"step": "Co* → Co(s)", "values": "as above"}]}, "by_thermodynamics": {"about": "Each reactant's most favourable overall reaction by itself or with the film, whatever its rate, among the calculated solids and this network's gases, by rev-vdW-DF2's free energy at 300 °C.", "Co(Me-amd)2": {"reaction": "4 CoAl(s) + Co(Me-amd)2(g) → 4 AlN(s) + 5 Co(s) + 7/2 C(s) + 9/2 CH4(g)", "electronic energy, and free energy at 200, 300 and 400 °C with each gas at 1 bar, in eV": {"rev-vdW-DF2": [-11.4, -13.21, -13.5, -13.78], "r²SCAN+rVV10": [-12.93, -14.73, -15.03, -15.31], "optB88-vdW": [-12.29, -14.09, -14.39, -14.67], "RPBE": [-9.75, -11.55, -11.85, -12.13]}, "agreement": "The functionals agree on the sign at 300 °C, where they differ by up to 3.18 eV, or 23% of its mean size."}, "AlCl3": {"reaction": "AlCl3(g) → 1/2 [AlCl3]2(g)", "electronic energy, and free energy at 200, 300 and 400 °C with each gas at 1 bar, in eV": {"rev-vdW-DF2": [-0.63, -0.22, -0.14, -0.06], "r²SCAN+rVV10": [-0.72, -0.3, -0.23, -0.15], "optB88-vdW": [-0.65, -0.24, -0.16, -0.08], "RPBE": [-0.46, -0.05, 0.03, 0.11]}, "agreement": "The functionals disagree on the sign at 300 °C, where they differ by up to 0.26 eV, or 186% of its mean size."}, "H2": "none"}, "decomposition_in_the_gas": {"method": "Single points in Gaussian bases in our DFT code, on PBE0-D3(BJ) structures, for the single steps that a search with the learned potential OrbMol-v2 found likeliest. Saddles have transition-state theory's rates, and bonds that break without one a ceiling, from rejoining at every collision. The rates are for 10 Pa of the vapour in 100 Pa of N2, and are forward ones alone, so less is lost where the products rejoin. Surfaces, chains and routes of several steps aren't counted, and can be far faster. Against 5 measured rates of silanes' and aluminium alkyls' eliminations at high pressure, the rates were off by a mean factor of 18.1 in ωB97M-V, 19.8 in PBE0-D3(BJ) and 86.0 in r²SCAN-D4. As free-energy barriers, in ωB97M-V, 8 differences between them of over 0.2 eV (0.68 on average) were 29% off, and 100% had the right sign. So ωB97M-V missed our pass mark (tenfold, with differences under 50% off and 85% right in sign). No transition metal's rate was checked, nor the slowing at low pressure. These rates aren't in the simulation.", "Co(Me-amd)2": {"fastest_at_400_°C": "Co(Me-amd)2 → CoH(Me-amd) + CH3NC(CH3)NCH2", "log10 of a ceiling on the calculated channels' forward rate per second at 200, 300 and 400 °C": {"ωB97M-V": [-8.4, -3.3, 0.2], "PBE0-D3(BJ)": [-9.8, -4.4, -0.7], "r²SCAN-D4": [-8.3, -3.6, -0.1], "ωB97M(2)": [-9.2, -4.0, -0.3]}}, "AlCl3": {"fastest_at_400_°C": "AlCl3 → AlCl2 + Cl", "log10 of a ceiling on the calculated channels' forward rate per second at 200, 300 and 400 °C": {"ωB97M-V": [-40.4, -30.4, -24.0], "PBE0-D3(BJ)": [-38.6, -28.8, -22.6], "r²SCAN-D4": [-38.8, -29.1, -22.9], "ωB97M(2)": [-39.3, -29.6, -23.4], "CCSD(T)": [-39.3, -29.6, -23.4]}, "notes_on_the_results": {"doubts": ["The splitting of Al2Cl6 isn't counted as decomposition. In ωB97M-V, 0.134% of the formula units in 10 Pa are single AlCl3 at 100 °C, and 99.8% at 400 °C. The total lacks their reactions with each other, and the oligomers' own channels."]}}, "H2": {"fastest_at_400_°C": "H2 → 2 H", "log10 of a ceiling on the calculated channels' forward rate per second at 200, 300 and 400 °C": {"ωB97M-V": [-39.8, -31.6, -25.8], "PBE0-D3(BJ)": [-38.0, -30.1, -24.5], "r²SCAN-D4": [-39.4, -31.3, -25.6], "ωB97M(2)": [-39.8, -31.6, -25.8], "CCSD(T)": [-40.2, -31.9, -26.1]}}}}, "simulated_growth": {"about": "Simulated every 25 °C. Growth is the metal's atoms a nm² in the last cycle, and counts from 0.15. It's unlimited, as in chemical vapour deposition, if it's over 30 or if a dose of the precursor by itself still deposits over a quarter as much after 200 to 1,900 s of it, on the shared steps, which lack any traps or routes that this cycle's add. That deposit may then still be changing, by tenfold or more. What one reactant deposits otherwise is named at about that share, and etching is a net loss of the metal. Such rates assume an endless supply of gas. Self-limited growth needn't be saturated, since the cycle may clear the residues that stop a reactant by itself. A window is where growth is self-limited, the metal's share of the deposit is within 9 at.% of the film's, the precursor doesn't go on depositing with its residues, and no foreign solid is named. One is named only if it's favoured at the end of every dose (in unlimited growth, of the precursor's), among the elements and the incomplete set of compounds, nearly all binary, that were calculated. The face also has to hold over one atom a nm² of each of its foreign elements, even if only in whole ligands, so a solid may be favoured within a window too. Of several, the one that gains most for each of its atoms is named, though another may be more stable. All four functionals put every checked deposition from a halide, a carbonyl or RuO4 too far uphill, by about half of its enthalpy's mean size, so a lack of growth, or etching, may be false even where they agree.", "doubt": "The precursor's carbon has no sink in the model's main runs, so any that stays shuts the face, and limits the growth by assumption. A lack of deposition by the precursor alone, or a window's upper end, is therefore no sign that it's stable. In the other limit, if its carbon can also become graphite with no barrier, which may be too easy, the precursor alone first goes on depositing at 150 °C in rev-vdW-DF2. Only bare C atoms and chains become graphite, so any other fragments can jam the face, and delay that by over 100 K. Each functional takes free Co(Me-amd)2 at its own lowest spin, with 1 unpaired electron in rev-vdW-DF2, but 3 in r²SCAN+rVV10. On the face they all began from rev-vdW-DF2's spin, so one that favours another may bind it too weakly, by up to several tenths of an eV.", "rev-vdW-DF2": {"outcomes": {"50 to 100 °C": "no growth of CoAl, with solid AlN favoured", "125 °C": "self-limited growth, off the film's composition, with solid AlN favoured", "150 to 300 °C": "self-limited growth, off the film's composition, with solid C favoured", "325 to 650 °C": "self-limited growth, off the film's composition"}, "°C": [100, 150, 200, 250, 300, 350, 400], "Co in a cycle": [0.041, 1.0, 0.23, 0.42, 3.5, 4.6, 5.1], "Al in a cycle": [0, 0, 0, 0, 0, 0, 0.033], "Co from the precursor alone, with no sink for its carbon": [0, 0.0088, 0, 0, 0, 0, 0], "Co from the precursor alone, if its residues can form solids, and its carbon graphite, with no barrier": [0, 0.3, 5.3, 55, 220, 500, 1000], "C left in broken ligands by its first dose": [12, 12, 7.0, 8.9, 8.9, 8.9, 8.9], "at_100_°C_where_the_cycles_give_no_growth": {"left_on_each_nm2": {"H*": 8.3, "AlCl*": 6.1, "CH3C(N)NC*": 4.6, "AlHCl*": 1.3}, "most_limiting_step": "HCN* → HCN(g), in the dose and purge of Co(Me-amd)2. Its barrier on the bare face is 2.29 eV. Made ten times faster both ways, it raises the growth a few cycles later from 0.041 to 0.1, the most of 18 tried that pile up no residue. Over the last 20 of 200 more cycles the mean growth is 0.1 with that haste, and 0.041 without."}}, "r²SCAN+rVV10": {"°C": [100, 150, 200, 250, 300, 350, 400], "Co in a cycle": [0, 3.2, 4.2], "Al in a cycle": [0, 0, -0.0059, 0, 0, 0, 0], "Co from the precursor alone, with no sink for its carbon": [0, 0, 0.017, 0, 0, 0, 0], "Co from the precursor alone, if its residues can form solids, and its carbon graphite, with no barrier": [0.0058, 0.0062, 6.3, 17], "C left in broken ligands by its first dose": [11, 11, 7.7, 6.6, 6.7, 7.5, 8.3], "at_150_°C_where_the_cycles_give_no_growth": {"left_on_each_nm2": {"H*": 8.8, "AlH2Cl*": 3.3, "AlHCl*": 3.1, "CN*": 1.9}, "most_limiting_step": "CH3C(N)NC* → CH3CN* + CN*, in the dose and purge of H2. Its barrier on the bare face is 0.77 eV. Made ten times faster both ways, it raises the growth a few cycles later from 0.094 to 0.17, the most of 23 tried that pile up no residue. Over the last 20 of 200 more cycles the mean growth is 0.17 with that haste, and 0.094 without."}}, "optB88-vdW": {"outcomes": {"50 to 75 °C": "no growth of CoAl, with solid C favoured", "100 to 125 °C": "self-limited growth, off the film's composition, with solid C favoured", "150 °C": "no growth of CoAl, with solid C favoured", "175 to 275 °C": "self-limited growth, off the film's composition, with solid C favoured", "300 to 650 °C": "self-limited growth, off the film's composition"}, "°C": [100, 150, 200, 250, 300, 350, 400], "Co in a cycle": [0.26, 0.12, 0.18, 1.4, 4.3, 4.6, 5.1], "Al in a cycle": [0, 0, 0, 0, 0, 0, 0], "Co from the precursor alone, with no sink for its carbon": [0.0088, 0, 0, 0, 0, 0, 0], "Co from the precursor alone, if its residues can form solids, and its carbon graphite, with no barrier": [0.018, 0.79, 20, 140, 400, 840, 1600], "still_changing_in_the_last_cycle": "75 °C", "earlier_cycles_that_did_grow_where_the_last_doesn't,_if_ten_or_more": {"50 °C": 38, "75 °C": 82, "150 °C": 15}, "C left in broken ligands by its first dose": [12, 7.8, 8.7, 8.9, 8.9, 8.9, 8.9], "at_75_°C_where_the_cycles_give_no_growth": {"left_on_each_nm2": {"H*": 6.2, "Cl*": 5.0, "CH3C(N)NC*": 4.4, "CN*": 0.23}, "most_limiting_step": "CH3C(N)NC* → CH3CN* + CN*, in the dose and purge of H2. Its barrier on the bare face is 0.78 eV. Made ten times faster both ways, it raises the growth a few cycles later from 0.027 to 0.059, the most of 20 tried that pile up no residue. Over the last 20 of 200 more cycles the mean growth is 0.058 with that haste, and 0.025 without."}}, "RPBE": {"outcomes": {"50 °C": "no growth of CoAl, with solid AlN favoured", "75 °C": "self-limited growth, off the film's composition, with solid C favoured", "100 °C": "no growth of CoAl, with solid AlN favoured", "125 to 475 °C": "no growth of CoAl", "500 to 550 °C": "etching", "575 to 650 °C": "etching; a dose converts or removes nearly all of the main solid within reach, so the amounts may depend on that assumed depth"}, "°C": [100, 150, 200, 250, 300, 350, 400], "Co in a cycle": [0.035, 0.05, 0.015, 0.0052, 0, 0, 0], "Al in a cycle": [0, -0.007, -0.0082, 0, 0, -0.035, -0.023], "Co from the precursor alone, with no sink for its carbon": [0, 0, 0, 0, 0, 0, 0], "Co from the precursor alone, if its residues can form solids, and its carbon graphite, with no barrier": [0.0059, 0.0061, 0, 0, 0, 0, 0], "still_changing_in_the_last_cycle": "75 and 375 to 425 °C", "where_the_film_loses_almost_only_Al,_which_can't_last": "325 to 350 °C", "C left in broken ligands by its first dose": [1.9, 0.23, 0.06, 0.021, 0.009, 0, 0], "at_50_°C_where_the_cycles_give_no_growth": {"left_on_each_nm2": {"H*": 6.0, "AlCl*": 4.2, "CHNC(CH3)NC*": 0.51, "CH3NC(CH3)NCH*": 0.3}, "most_limiting_step": "None was confirmed. Making Co(Me-amd)2* → Co(Me-amd)* + Me-amd* ten times faster both ways raises the growth a few cycles later from 0.061 to 0.57, the most of 9 tried that pile up no residue, but that gain fades. Over the last 20 of 200 more cycles the mean growth is 0.0018 with that haste, and 0.00096 without. No other step was followed so long."}}, "rev-vdW-DF2, if every adsorbate crowds every other": {"50 °C": "no growth of CoAl, with solid C favoured", "75 to 100 °C": "no growth of CoAl, with solid AlN favoured", "125 to 175 °C": "self-limited growth, off the film's composition, with solid AlN favoured", "200 to 650 °C": "self-limited growth, off the film's composition"}, "rev-vdW-DF2, if a metal atom can join or leave the film with one halogen, as at a kink": {"50 to 100 °C": "no growth of CoAl, with solid AlN favoured", "125 °C": "self-limited growth, off the film's composition, with solid AlN favoured", "150 to 300 °C": "self-limited growth, off the film's composition, with solid C favoured", "325 to 650 °C": "self-limited growth, off the film's composition"}}, "one_simulated_cycle": {"about": "Cycle 37 of rev-vdW-DF2's simulation at 275 °C, on each nm². Only the largest amounts are given.", "doses": [{"dose": "Co(Me-amd)2", "gases_given_off_less_taken_up": {"H2(g)": 6.8, "CH3CN(g)": 3.0, "HCN(g)": 3.0, "Co(Me-amd)2(g)": -1.5, "C2H4(g)": 0.037, "C2H2(g)": 0.015, "Al(Me-amd)Cl2(g)": 0.012}, "left_after_its_purge": {"Cl*": 4.4, "C2*": 3.0, "CHC*": 1.3, "H*": 0.29, "C2H2*": 0.15, "Co*": 0.1}, "change_in_solids": {"Co(s)": 1.5}}, {"dose": "AlCl3", "gases_given_off_less_taken_up": {"H2(g)": 0.51, "AlCl3(g)": 0.12, "[AlCl3]2(g)": -0.065}, "left_after_its_purge": {"Cl*": 4.4, "C2*": 3.8, "CHC*": 0.64, "H*": 0.12, "Co*": 0.1}, "change_in_solids": {}}, {"dose": "H2", "gases_given_off_less_taken_up": {"H2(g)": -5.3, "CH4(g)": 2.4, "C2H4(g)": 0.23, "HCl(g)": 0.011}, "left_after_its_purge": {"Cl*": 4.4, "C*": 2.4, "C2*": 1.3, "CHC*": 0.45, "H*": 0.25, "Co*": 0.1}, "change_in_solids": {}}]}, "simulated_window_up_to_400_°C": {"rev-vdW-DF2": "none", "r²SCAN+rVV10": "none", "optB88-vdW": "none", "RPBE": "none", "agreement": "No functional has one.", "rev-vdW-DF2, if every adsorbate crowds every other": "none", "rev-vdW-DF2, if a metal atom can join or leave the film with one halogen, as at a kink": "none", "self-limited growth, without the window's other conditions": {"rev-vdW-DF2": "125 to 400 °C", "r²SCAN+rVV10": "175 to 400 °C", "optB88-vdW": "100 to 125 and 175 to 400 °C", "RPBE": "75 °C"}}}